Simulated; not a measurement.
{"film": "amorphous In–Ga–Zn oxide (In:Ga:Zn = 1:4:1)", "defect": "one added H", "method": "Plane-wave PAW DFT in VASP 6.6.1, with the potentials In_d, Ga_d_GW, Zn, O and H, at 450 eV, in a periodic amorphous cell of about 72 metal atoms, made self-consistent at the one k-point (¼, ¼, ¼). Each run begins with a rough one in PBEsol, which in a charged cell gives a BRMIX warning, as it starts from neutral atoms. Every run is a single point at a structure that r²SCAN relaxed in our DFT code, in a cell that a learned potential had quenched. A defect's structure is a minimum from a search about one site. It needn't be the lowest there, nor its charge the stable one. The cell has one defect for about 100 O, and a uniform background cancels any charge. Its O are matched to the perfect film's by the least movement, which also names any vacant site, and a distance from the defect is from the nearest of that site and its H. r²SCAN and LAK are meta-GGAs, and HSE06 is a screened hybrid. A quadrupole coupling, as NMR sees it, is C_Q = eQV_zz/h, where V_zz is the largest principal value in size of the electric field gradient at the nucleus, with the atoms at rest and no spin. η is that tensor's asymmetry, from 0 to 1, and near 1 the sign of C_Q means little. Q is 2.85783 for ²H, −25.58 for ¹⁷O, 772 for ¹¹⁵In, 107 for ⁷¹Ga and 122 for ⁶⁷Zn, in mb (Pyykkö, Mol. Phys. 116, 1328, 2018), the last good to 8%. The cores are frozen, so their polarisation is left out. The atoms described are any H, any hydroxyl's O, the nearest metal to any H on metal and, where electrons are trapped, the nearby metal or pair of metals whose spheres gain most s electrons in r²SCAN. Beside an H, those must also match the metals that hold the electrons in our DFT code. If that leaves no O or no metal, the most changed one is added, which is that within 4 Å whose 1s level the defect moves most, up or down. In, Ga and Zn count as bonded to O within 2.65, 2.35 and 2.5 Å, and to H within 2.45, 2.2 and 2.25, and H to O within 1.3.", "film's_making": "The film is modelled by 8 cubic, periodic and stoichiometric cells of 174 atoms, with no surface and no hydrogen of their own. A learned potential cooled each from a melt, at 10 K/ps from 1,900 to 700 K, at no pressure. r²SCAN relaxed the cells to zero pressure, though a cube keeps a shear stress of about 1 GPa, and aged them: it put a vacancy (neutral, and +2) or a proton at each O, or a hydride beside each metal atom, relaxed, undid that and relaxed again, and kept any form that was over 0.04 eV lower with no O–O or metal–metal bond. A wider search can still find lower ones. A sputtered or ALD film isn't made so, and its structure may differ.", "known_errors": "Against PySCF's r²SCAN with all electrons in 11 small molecules, the gradients at In, Ga and Zn were on average 10 to 12% too small with the usual potentials, and 2 to 4% with semicore ones, which free the next s and p shells. With either they were about 4% too small at O, and 3% too large at H. In four cells of amorphous InGaZnO₄, semicore potentials raised In's by 10%, Ga's by 9% and Zn's by 4%. No value here is corrected for that. In five defects' cells with the usual potentials, a cutoff of 600 eV or four k-points moved an element's in r²SCAN by under 1% on average. No larger cell was tried, and no second code has repeated a film.", "lab_check": "Against seven measured couplings of Zn, Ga and O in crystalline oxides and hydroxides, r²SCAN's median miss was 20%, which misses our bar of 15%, LAK's 20% and HSE06's 18%. r²SCAN's were 20 to 26% too small at three Ga, 43% at the one Zn, and up to 17% too large at three O. With semicore potentials, which we tried afterwards, its median miss was 18%. We found none at In or H, or in a film.", "series": "Quadrupole couplings: added H atoms in amorphous In–Ga–Zn oxide (In:Ga:Zn = 1:4:1)", "cell": {"name": "cell 6, site 145", "atoms_with_no_defect": "In12 Ga48 Zn12 O102", "side_Å": 13.08, "film's_density_g/cm³": 5.53}, "charge": "−1", "hydrogen_is": "H on metal", "atoms_within_4_Å_of_the_defect_or_described_below,_by_their_numbers_in_this_cell,_xyz_in_Å": "H 174: 0.00 0.00 0.00; Ga 35: -1.59 -0.29 0.40; Zn 63: 0.85 0.91 -1.45; O 83: -1.32 -1.78 -1.08; Ga 56: 0.46 -2.16 -1.22; O 95: -1.57 1.26 1.58; O 115: 0.39 -0.92 2.36; Ga 23: -0.01 0.86 2.49; O 92: 2.38 1.18 -0.11; O 132: 1.98 -1.03 -1.52; O 123: -2.51 0.71 -0.97; O 119: -0.10 2.63 -1.08; O 82: -0.47 0.10 -2.86; Ga 29: 1.69 -2.00 1.77; Ga 15: -1.91 2.44 -0.92; Ga 47: -2.17 -0.49 -2.41; O 157: 1.23 -3.09 0.29; Ga 41: 3.31 -0.34 -0.40; O 145: -2.83 -1.22 1.39; O 102: 1.30 2.23 2.42; O 78: 3.27 -1.18 1.26; Ga 53: 2.76 2.26 1.33", "about_this_form": ["This form came from a search for H on metal, which usually isn't the lowest at this charge: in r²SCAN a hydroxyl beside a metal–metal bond is often lower."], "nuclei": [{"nucleus": "²H of atom 174", "is": "an H on metal", "neighbours_(and_how_many_O_each_metal_has)": "Ga at 1.66 Å (4 O), Zn at 1.91 Å (5 O); nearest O at 2.47 and 2.56 Å", "C_Q_MHz": {"r²SCAN": 0.056, "LAK": 0.058, "HSE06": 0.058}, "η": {"r²SCAN": 0.07, "LAK": 0.08, "HSE06": 0.08}}, {"nucleus": "¹⁷O of atom 115", "is": "the most changed O within 4 Å", "neighbours_(and_how_many_O_each_metal_has)": "Ga at 1.80 Å (4 O), Ga at 1.83 Å (4 O)", "from_the_defect_Å": 2.56, "in_the_perfect_film": "Ga at 1.82 Å (4 O), Ga at 1.85 Å (4 O)", "moved_from_there_Å": 0.56, "in_the_perfect_film_in_r²SCAN": {"C_Q_MHz": -4.8, "η": 0.97}, "C_Q_MHz": {"r²SCAN": -6.26, "LAK": -5.87, "HSE06": -6.52}, "η": {"r²SCAN": 0.41, "LAK": 0.43, "HSE06": 0.39}}, {"nucleus": "⁷¹Ga of atom 35", "is": "the nearest metal to an H on metal", "neighbours": "O at 1.84, 1.92, 1.95 and 2.11 Å; H at 1.66 Å; nearest metal Ga at 2.86 Å", "from_the_defect_Å": 1.66, "in_the_perfect_film": "O at 1.80, 1.85, 1.88 and 1.98 Å; nearest metal Ga at 2.89 Å", "moved_from_there_Å": 0.18, "in_the_perfect_film_in_r²SCAN": {"C_Q_MHz": 28.5, "η": 0.27}, "C_Q_MHz": {"r²SCAN": -20.1, "LAK": -20.6, "HSE06": -20.7}, "η": {"r²SCAN": 0.61, "LAK": 0.59, "HSE06": 0.62}}], "other_atoms_within_4_Å": {"columns": "the atom (and its neighbours), its distance from the defect in Å, C_Q in MHz in the perfect film in r²SCAN, the same here in r²SCAN, LAK and HSE06, and η here in r²SCAN", "rows": ["Zn 63 (5 O and 1 H, was 5 O) 1.91 15.4 9.5 9.5 9.4 0.42", "O 83 (Ga3) 2.47 5.05 -4.86 -4.65 -5.03 0.71", "Ga 56 (4 O) 2.53 -16.7 -24.2 -24.3 -25.2 0.79", "O 95 (InGa2, was Ga3) 2.56 4.03 5.26 4.93 5.44 0.61", "Ga 23 (4 O) 2.63 -14.9 13.0 13.2 13.6 0.09", "O 92 (Ga2Zn) 2.66 4.91 4.95 4.59 5.14 0.42", "O 132 (Ga2Zn2) 2.70 -3.27 -3.89 -3.75 -4.01 0.76", "O 123 (Ga3) 2.78 3.82 4.54 4.25 4.67 0.91", "O 119 (Ga2Zn) 2.84 5.68 5.43 5.04 5.62 0.89", "O 82 (InGaZn) 2.90 4.64 4.22 3.91 4.44 0.86", "Ga 29 (4 O) 3.16 -12.6 -14.7 -14.6 -15.5 0.21", "Ga 15 (4 O, was 5 O) 3.23 19.7 15.3 15.5 16.0 0.23", "Ga 47 (5 O) 3.28 16.0 -15.9 -16.1 -16.5 0.13", "O 157 (Ga3) 3.34 6.22 6.60 6.15 6.80 0.27", "Ga 41 (4 O) 3.36 -17.7 -17.7 -17.8 -18.5 0.45", "O 145 (Ga3) 3.38 4.88 5.39 5.03 5.60 0.45", "O 102 (Ga2Zn) 3.54 4.88 4.87 4.47 5.09 0.70", "O 78 (Ga3) 3.70 5.08 5.16 4.73 5.38 0.27", "Ga 53 (4 O) 3.80 15.2 17.2 17.3 18.0 0.06"]}, "run_times": ["r²SCAN ground state, with core levels and field gradients, in VASP, 2 runs (174 to 175 atoms): 552 to 579 s each on 16 vCPUs (Intel Xeon).", "LAK ground state, with core levels and field gradients, in VASP (175 atoms): 1,286 s on 16 vCPUs (AMD EPYC).", "HSE06 ground state, with core levels and field gradients, in VASP (175 atoms): 3,376 s on 16 vCPUs (AMD EPYC)."]}